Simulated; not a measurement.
{"formula": "C28H28CoN2O12", "space_group": "P-1", "property": "magnetic ground state among collinear orders", "method": {"name": "r²SCAN+rVV10", "program": "dft", "known_error": "On insulators without a U in our tests, it told rightly whether a magnet has a net moment or is an antiferromagnet in 124 of 135, missed measured ordered moments by 0.4 μB on average, and gave an order to 9 of 22 that really have none. Its competing phases and elements may have used one too. Put on one zero, their energies agreed within 0.13 meV per atom in nine of ten, but about one magnetic run in fifty ended in another state."}, "notes": ["The moments are spins alone, and a site's is that within a sphere whose radius is about 0.4 of its atom's shortest bond.", "A label such as O3 counts that element's sites, in the structure's order.", "Without a U, the gap in r²SCAN+rVV10 of a compound with moments on an open d shell can be several times too narrow."], "caution": "Some of these results are doubtful; see the notes after them.", "values": {"magnetic_order": "ferromagnetic", "kind_of_order_is_decided_in_this_method": false, "net_moment_μB_per_formula_unit": 3.0, "magnetisation_T": 0.058, "site_moments_μB": {"Co": 2.61, "O3": 0.03}}, "structure": {"cell": {"a": 7.37, "b": 7.73, "c": 10.75, "alpha": 89.87, "beta": 82.28, "gamma": 85.03}, "sites": [["N", "2i", 0.4701, 0.7605, 0.1957], ["H", "2i", 0.0081, 0.8609, 0.7937], ["H", "2i", 0.0658, 0.6196, 0.1044], ["H", "2i", 0.0833, 0.1522, 0.4823], ["H", "2i", 0.0989, 0.4186, 0.1027], ["H", "2i", 0.1439, 0.7481, 0.8676], ["H", "2i", 0.1918, 0.3786, 0.3371], ["H", "2i", 0.1996, 0.4495, 0.7934], ["H", "2i", 0.2703, 0.8902, 0.5313], ["H", "2i", 0.3091, 0.6752, 0.6509], ["H", "2i", 0.349, 0.2171, 0.9684], ["H", "2i", 0.4051, 0.5112, 0.2314], ["H", "2i", 0.4195, 0.1033, 0.3866], ["H", "2i", 0.441, 0.4205, 0.9477], ["H", "2i", 0.4536, -0.0104, 0.8314], ["Co", "1a", 0, 0, 0], ["C", "2i", 0.0792, 0.1393, 0.7342], ["C", "2i", 0.1359, 0.2658, 0.5185], ["C", "2i", 0.1371, 0.2832, 0.6477], ["C", "2i", 0.1987, 0.3932, 0.4368], ["C", "2i", 0.1971, 0.434, 0.6935], ["C", "2i", 0.2588, 0.562, 0.6122], ["C", "2i", 0.2621, 0.543, 0.4825], ["C", "2i", 0.331, 0.6788, 0.3973], ["C", "2i", 0.3335, 0.8503, 0.4376], ["C", "2i", 0.3764, 0.7867, 0.9848], ["C", "2i", 0.4002, 0.639, 0.2729], ["C", "2i", 0.4132, 0.9708, 0.3569], ["C", "2i", 0.4814, 0.9235, 0.2355], ["C", "2i", 0.4734, 0.2812, 0.9371], ["O", "2i", 0.0126, 0.7907, 0.8725], ["O", "2i", 0.0378, 0.0026, 0.6862], ["O", "2i", 0.0798, 0.1648, 0.8513], ["O", "2i", 0.1617, 0.5244, 0.0911], ["O", "2i", 0.269, 0.9132, 0.0309], ["O", "2i", 0.3786, 0.7162, 0.8798]], "relaxed_in": "r²SCAN+rVV10", "starting_structure": "a measured one from the Crystallography Open Database"}, "ground_state": {"method": "r²SCAN+rVV10", "program": "dft", "energy_above_hull_meV_per_atom": 163}, "notes_on_the_results": {"notes": ["Its volume ends 5% smaller than in the measured structure from which it began. The calculation leaves out thermal and zero-point expansion.", "The magnetic order is undecided, since the lowest states are too close to rank with confidence. One of them has opposed spins and no net moment, and the values are for another. The spins lie 7.4 Å or more apart and hardly couple, so they would be paramagnetic at all but the lowest temperatures.", "This is the lowest state found from nine collinear starts. With the full k-points, and relaxed only where that promised a gain, the best other state, in which the share of Co–Co pairs that are opposed is all at 7.37 Å, all at 7.73 Å and all at 10.75 Å, lies within 0.1 meV per Co of it.", "Other spin states of Co were relaxed from the one that is given, of a net 3 μB per Co, with any net moment held. They kept its symmetry, so another distortion could lower them. The state of 1 μB lies 566 meV per Co higher."]}}